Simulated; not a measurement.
{"formula": "K5Nb(CN)8", "space_group": "I-4", "property": "effective masses", "method": {"name": "r²SCAN without spin–orbit coupling or phonons, as the bare bands' conductivity masses, averaged over each edge's carriers at 300 K", "program": "The DFT code and BoltzTraP2 26.3.1"}, "notes": ["A carrier's mass is the harmonic mean over directions.", "The distance to the next band is the least at one k-point, among the states within 0.1 eV of the edge.", "Coordinates of k are in the reciprocal axes of the conventional cell.", "The remaining notes are on the crystal's structure and ground state.", "The gap in r²SCAN is typically 20 to 30% too narrow, by our tests."], "caution": "Some of these results are doubtful; see the notes after them.", "structure": {"cell": {"a": 9.197, "c": 9.091}, "sites": [["K", "2a", 0, 0, 0], ["K", "8g", 0.1283, 0.2313, 0.6447], ["Nb", "2c", 0, 0.5, 0.25], ["C", "8g", 0.0341, 0.364, 0.0465], ["C", "8g", 0.0651, 0.274, 0.3077], ["N", "8g", 0.0471, 0.2963, 0.9387], ["N", "8g", 0.1006, 0.1536, 0.3303]], "relaxed_in": "r²SCAN", "starting_structure": "a measured one from the Crystallography Open Database"}, "values": {"electron_mass_mₑ": 3.0, "electron_masses_by_direction_mₑ": {"in the ab plane": 10, "along c": 1.3}, "electron_density_of_states_mass_mₑ": 4.4, "effective_density_of_conduction_states_at_300_K_per_cm3": 2.3e+20, "conduction_bottom_at": "zone-boundary point k = (1, 0, 0)", "distance_to_the_next_conduction_band_eV": 0.23, "hole_mass_mₑ": 6.1, "hole_masses_by_direction_mₑ": {"in the ab plane": 4.3, "along c": 30}, "hole_density_of_states_mass_mₑ": 9.7, "effective_density_of_valence_states_at_300_K_per_cm3": 7.6e+20, "valence_top_at": "zone-boundary point k = (0.5, 0.5, 0.5)", "distance_to_the_next_valence_band_eV": "over 3"}, "ground_state": {"method": "r²SCAN", "program": "dft", "energy_above_hull_meV_per_atom": 141, "magnetic_order": "none"}, "notes_on_the_results": {"notes": ["Holes, whose edge lies at the zone-boundary point k = (0.5, 0.5, 0.5): 4.34 mₑ in the ab plane and 29.9 along c, with a harmonic mean of 6.06. Their density-of-states mass, with all bands and valleys, is 9.71 mₑ. At the edge's own wavevector, the next band lies 3.60 eV lower. Among the states within 0.1 eV of the edge, that vertical distance falls to about 3.48 eV."], "on_the_method": {"known_error": "We have no test on bands as narrow as its electrons' and holes', whose masses depend strongly on the functional, and whose real carriers often hop as small polarons."}}, "run_times": {"this_property": ["r²SCAN single point with band energies, 5 runs (22 atoms, 3×3×3 k-mesh): from 12 s (bands at 32 k-points) to 47 s (bands at 320 k-points) on 16 vCPUs (AMD EPYC), summing to 2.7 min.", "BoltzTraP2, band interpolation and Boltzmann transport (22 atoms, 4 bands, 454 irreducible k-points): 5 s on 4 vCPUs (AMD EPYC).", "Together these used 44 vCPU-minutes."]}}